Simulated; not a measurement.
{"film": "hydrogenated amorphous silicon nitride (SiN:H) with 20% H", "guest": "Ir", "method": "Plane-wave PAW DFT in our DFT code, at Γ, in fixed periodic cells with one added atom of the guest. Many starts were proposed by a learned potential, and r²SCAN found every structure here, with a cutoff of 330 eV, coarse grids and a held total spin. Energies are single points at those structures, with a free spin and the program's search for lower electronic states, in r²SCAN, r²SCAN+rVV10 and PBEsol at 570 eV, and in HSE06 and DD-PBE0 at 510 eV. (The cutoffs are smooth, and the program's warnings quote their upper ends, 10% higher.) Another method may prefer another site, spin or path than r²SCAN's. DD-PBE0 is PBE0 with 1/ε∞ of exact exchange, here 0.28. A full shell with a wide gap was tested for a magnetic state only in r²SCAN. There is no spin–orbit coupling, and no thermal or zero-point term. A cell's highest filled and lowest empty Kohn–Sham levels are given where they lie at the guest, shifted for its images, which can put them outside the gap.", "cells": "The film is modelled by 5 periodic cells, with no surface, which were chosen from 12 for a low energy and a wide gap. Each was built from chosen groups, with no dangling bond, by Wooten, Winer and Weaire's bond switching on our own rough springs, at a chosen 2.5 g/cm³, so its chemistry is assumed, and a deposited film has more defects. The learned potential PET-MAD-S 1.6 then relaxed each, with or without a brief anneal, and kept whichever of 40 or more local disturbances lowered it, and r²SCAN+rVV10 relaxed it to zero stress. This record uses 4 of them. Once relaxed, the fourth has one twofold N.", "check_against_measurements": "We found no measured energy of solution or charge level to check these against. Ten ions' bonds in silica, two silicate glasses and As₂Se₃ were a mean of 3.7% from those in X-ray absorption, and mostly too long, which missed our mark of 3%. The measured ions have compensating charges nearby, which these lack, and six are in a glass of another composition.", "known_errors": "Cells scatter by a median 0.14 eV, and in 10 trials another seed's first search moved the stablest energy by a mean of 0.15 eV (each about 6% of a typical one), and at worst by 0.65 eV. In cells four times as large, 9 energies at charge +1 moved by a mean of 0.02 eV (about 1%), 16 at +2 by 0.10 eV (2%), and 10 at higher charges by 0.25 eV (5%), and at worst by 0.53 eV. About a tenth of charged sites have a potential that is centred away from the guest, and can be further off. VASP's r²SCAN, at the same structures, differed from 21 energies of solution by a mean of 0.04 eV (1.5%). A search twice as hard found a site over 0.1 eV lower for 16 of 81 charges, and ended that much higher for 3. Real films have rarer and deeper sites, and other defects, than a few small cells do, and their density may differ.", "film_alone": {"atoms_in_a_cell": {"Si": 44, "N": 62, "H": 26}, "density_g_per_cm3": 2.55, "r²SCAN_permittivity_at_Γ_as_a_median_of_three_cells": {"static": 6.71, "optical": 3.53}, "gap_at_Γ_eV": {"r²SCAN": 4.3, "r²SCAN+rVV10": 4.19, "PBEsol": 3.71, "HSE06": 5.17, "DD-PBE0": 6.19}, "flaws_summed_over_these_cells": {"N with 4 bonds": 1, "N with 2 bonds": 1}}, "definitions": "An energy of solution is that of moving one atom from its own crystal (fcc Ir, relaxed in each semilocal method on a dense mesh), or from the vacuum, to the lowest site found in a cell. Any electrons go to or from the middle of that method's gap. A real contact sets another Fermi level, and each eV higher adds the charge × 1 eV, so a negative energy needn't mean that the metal dissolves. A charge is the whole cell's, and needn't be the guest's oxidation state. Its images are corrected by Kumagai and Oba's scheme. Charges from −1 to +3 were tried. A learned potential relaxed over 100 starts in a cell, in its voids and its bonds, and at each charge r²SCAN relaxed the lowest few and some others. In cell 3 r²SCAN also started from low sites found there for Ru. The guest replaces no atom, so a slow reaction with the film could end lower. A charge has values only if r²SCAN leaves no loose electron, hole or spin in the film in at least half of the cells, though the film's own bonds may take up or give a pair of electrons. A level under 0 or over the gap lies in a band. Two of the film's atoms count as bonded up to 0.33 Å over their covalent radii's sum, unless both are Si, Ge, B or P and they share two or more N, O or C neighbours. A bond is listed as broken or made only if their distance also changes by over 0.5 Å, and a metal's contacts with metals, Si or Ge aren't listed.", "stablest_charge_at_mid-gap": {"r²SCAN": "−1", "r²SCAN+rVV10": "−1", "PBEsol": "−1", "HSE06": "−1", "DD-PBE0": "−1"}, "its_mean_energy_of_solution_eV": {"from_its_crystal": {"r²SCAN+rVV10": 1.04, "PBEsol": 1.16}, "from_the_free_atom": {"r²SCAN": -6.12, "r²SCAN+rVV10": -6.53, "PBEsol": -7.21, "HSE06": -5.35, "DD-PBE0": -5.22}}, "references'_moments_μB": {"the_free_atom": 3.0}, "mean_charge_levels_over_the_valence_edge_eV": {"r²SCAN": {"+3/+2": -0.09, "+2/+1": -0.07, "+1/−1": 1.62}, "r²SCAN+rVV10": {"+3/+2": -0.09, "+2/+1": -0.06, "+1/−1": 1.62}, "PBEsol": {"+3/+1": -0.12, "+1/−1": 1.49}, "HSE06": {"+3/+1": 0.54, "+1/−1": 2.3}, "DD-PBE0": {"+3/+1": 1.06, "+1/−1": 2.83}}, "methods_agree_on": {"the_stablest_charge": true, "the_sign_from_its_crystal": true, "the_sign_from_the_free_atom": true}, "by_charge": {"−1": {"mean_from_its_crystal_eV": {"r²SCAN+rVV10": 1.04, "PBEsol": 1.16}, "mean_from_the_free_atom_eV": {"r²SCAN": -6.12, "r²SCAN+rVV10": -6.53, "PBEsol": -7.21, "HSE06": -5.35, "DD-PBE0": -5.22}, "r²SCAN_lowest_sites": {"cell 1": {"from_its_crystal_eV": 0.72, "charge_correction_in_that_eV": 0.28, "film's_bonds_changed": {"broken": {"Si–H": 2}}, "neighbours_Å": "H 1.63, H 1.66, H 1.67, Si 2.26, Si 2.43", "guest's_Bader_charge_e": -0.94, "cell's_moment_μB": 0, "lowest_empty_level": {"over_the_film's_valence_edge_eV": 3.58, "share_on_the_guest": 0.28}, "atoms_within_3.6_Å_of_the_guest_xyz": "H -0.98 0.07 1.30; H -0.81 1.30 -0.65; H 0.71 0.36 -1.46; Si 1.32 1.54 0.99; Si 1.57 -1.21 -1.37; Si 1.03 -1.89 1.13; H -2.34 1.03 -0.05; H -1.22 -1.10 -2.57; N 1.60 -2.63 -0.38; N 1.58 1.13 2.65; N 0.58 3.11 0.95; N 3.19 -0.54 -1.19; N -1.18 -0.35 -3.26; N 2.52 -1.42 1.97; N -3.31 1.31 0.10; N 3.01 1.86 0.39"}, "cell 2": {"from_its_crystal_eV": 1.86, "charge_correction_in_that_eV": 0.28, "film's_bonds_changed": {"broken": {"Si–H": 1, "N–H": 1}}, "neighbours_Å": "H 1.57, H 1.58, N 2.15, H 2.29, Si 2.30, N 2.33", "guest's_Bader_charge_e": -0.33, "cell's_moment_μB": 0, "highest_filled_level": {"over_the_film's_valence_edge_eV": 1.24, "share_on_the_guest": 0.59}, "atoms_within_3.6_Å_of_the_guest_xyz": "H -1.44 -0.44 -0.44; H 0.08 0.57 -1.47; N 0.15 -1.55 1.47; H 1.58 -0.86 -1.43; Si 0.22 2.29 -0.12; N 2.10 0.33 0.94; H -0.76 -1.25 -2.04; H -2.30 0.89 -0.66; Si 1.81 -1.30 1.56; H 2.80 0.44 0.21; N 0.44 2.35 1.61; H -1.44 1.15 2.32; N 2.56 -0.99 -1.74; Si 2.03 1.73 1.98; N -2.85 1.62 -1.11; Si -0.98 -2.59 2.16; N -1.04 -1.60 -2.97; N 1.71 3.12 -0.51"}, "cell 3": {"charge_correction_in_that_eV": 0.24, "film's_bonds_changed": {"broken": {"Si–N": 3, "N–H": 1}, "made": {"Si–N": 2}}, "neighbours_Å": "H 1.54, N 2.03, Si 2.20, N 2.25, N 2.34", "guest's_Bader_charge_e": -0.26, "cell's_moment_μB": 0, "highest_filled_level": {"over_the_film's_valence_edge_eV": 1.17, "share_on_the_guest": 0.41}, "atoms_within_3.6_Å_of_the_guest_xyz": "H 1.44 0.52 -0.17; N 0.30 -1.85 -0.78; Si -0.41 0.64 -2.06; N -0.65 2.03 0.72; N -1.99 -1.21 0.23; Si -0.69 -2.45 0.40; Si -0.49 1.24 2.27; N -0.17 -2.12 2.01; Si -2.67 -0.52 -1.17; Si -1.83 2.36 -0.53; N -1.65 -0.46 -2.53; N -1.73 0.08 2.57; N 1.29 1.17 2.57; N -0.82 2.34 -2.00; N 0.89 0.47 -3.09; N -2.99 1.12 -0.70; N 1.88 2.84 0.49; Si 1.07 -2.54 -2.09; Si -2.93 -0.83 1.69; H 0.70 -2.62 2.21; Si 2.42 0.08 -2.55"}, "cell 4": {"from_its_crystal_eV": -0.38, "charge_correction_in_that_eV": 0.29, "film's_bonds_changed": {"broken": {"Si–N": 3, "Si–H": 2}, "made": {"Si–N": 2, "Si–H": 1}}, "neighbours_Å": "H 1.59, N 2.17, Si 2.23, Si 2.25", "guest's_Bader_charge_e": -1.08, "cell's_moment_μB": 0, "highest_filled_level": {"over_the_film's_valence_edge_eV": 1.36, "share_on_the_guest": 0.47}, "lowest_empty_level": {"over_the_film's_valence_edge_eV": 4.16, "share_on_the_guest": 0.31}}}}, "0": {"mean_from_its_crystal_eV": {"r²SCAN": 1.58, "r²SCAN+rVV10": 1.59, "PBEsol": 1.66}, "mean_from_the_free_atom_eV": {"r²SCAN": -5.53, "r²SCAN+rVV10": -5.98, "PBEsol": -6.72, "HSE06": -4.94, "DD-PBE0": -4.84}, "r²SCAN_lowest_sites": {"cell 1": {"from_its_crystal_eV": 1.82, "film's_bonds_changed": {"broken": {"Si–H": 2}}, "guest's_Bader_charge_e": -1.01, "cell's_moment_μB": 1.0, "guest's_Hirshfeld_moment_μB": 0.34, "highest_filled_level": {"over_the_film's_valence_edge_eV": 0.4, "share_on_the_guest": 0.23}, "lowest_empty_level": {"over_the_film's_valence_edge_eV": 1.41, "share_on_the_guest": 0.27}, "atoms_within_3.6_Å_of_the_guest_xyz": "H 0.16 1.04 -1.20; H -1.50 -0.26 -0.57; H -0.47 -1.07 1.30; Si 1.46 -1.13 -1.39; Si 1.28 1.69 0.99; Si 0.94 -1.94 1.22; H -2.48 0.98 -0.05; N 1.41 -2.52 -0.35; H -1.28 -0.89 -2.50; N 1.44 1.23 2.64; N 3.04 -0.43 -1.17; N 0.44 3.19 0.91; N 2.38 -1.33 1.98; N -1.30 -0.23 -3.27; N 0.94 -1.69 -2.98; N 2.93 1.99 0.39"}, "cell 2": {"from_its_crystal_eV": 1.95, "film's_bonds_changed": {"broken": {"Si–H": 2}}, "neighbours_Å": "H 1.57, H 1.57, Si 2.30, N 2.33, Si 2.36, N 2.46", "guest's_Bader_charge_e": -0.66, "cell's_moment_μB": 1.0, "guest's_Hirshfeld_moment_μB": 0.29, "highest_filled_level": {"over_the_film's_valence_edge_eV": 1.54, "share_on_the_guest": 0.21}, "lowest_empty_level": {"over_the_film's_valence_edge_eV": 2.56, "share_on_the_guest": 0.22}, "atoms_within_3.6_Å_of_the_guest_xyz": "H 0.46 0.78 -1.28; H 0.85 -1.20 -0.56; Si 1.80 0.68 1.27; N -1.28 1.62 1.09; Si -2.23 0.76 -0.16; H -1.21 -2.11 0.09; N -0.71 -0.88 2.18; Si -0.61 0.88 2.54; H 1.51 -1.01 -2.08; H -0.91 2.54 0.88; H 2.73 1.50 -0.54; N 1.00 1.53 2.60; Si 0.89 -1.71 2.59; N 2.29 -0.73 2.24; N -3.22 -0.20 0.87; Si -1.71 -2.70 -1.14; N 2.98 1.63 0.44; H -2.14 -0.94 -2.62; Si -2.53 -1.29 2.11"}, "cell 3": {"from_its_crystal_eV": 2.09, "film's_bonds_changed": {"broken": {"Si–N": 1}, "made": {"Si–N": 1}}, "neighbours_Å": "H 1.61, N 2.08, N 2.19, Si 2.27", "guest's_Bader_charge_e": -0.66, "cell's_moment_μB": 1.0, "guest's_Hirshfeld_moment_μB": 0.64, "highest_filled_level": {"over_the_film's_valence_edge_eV": 0.81, "share_on_the_guest": 0.41}, "lowest_empty_level": {"over_the_film's_valence_edge_eV": 2.38, "share_on_the_guest": 0.52}, "atoms_within_3.6_Å_of_the_guest_xyz": "H 0.64 -0.93 1.14; N -0.74 1.72 -0.91; N 0.82 -0.07 -2.03; Si -2.07 -0.72 0.60; Si 0.72 -2.20 -0.31; H -0.62 2.44 -0.20; H -1.37 0.25 2.53; N -1.78 -0.64 2.28; Si 0.60 1.76 -2.36; H 1.95 1.43 1.80; Si 2.48 -0.57 -1.63; N -0.30 -2.56 -1.71; N 3.09 0.52 -0.42; Si -0.08 -1.34 -2.94; N 2.40 -2.14 -0.90; N -2.25 -2.46 0.37; H 0.49 -3.30 0.63; N 1.63 2.76 -1.27; N -3.52 0.31 0.32; Si -1.92 2.21 -2.08"}, "cell 4": {"from_its_crystal_eV": 0.44, "film's_bonds_changed": {"broken": {"Si–N": 3, "Si–H": 2}, "made": {"Si–N": 2, "Si–H": 1}}, "neighbours_Å": "H 1.59, N 2.12, Si 2.29, Si 2.37, N 2.63", "guest's_Bader_charge_e": -0.62, "cell's_moment_μB": 1.0, "guest's_Hirshfeld_moment_μB": 0.73, "highest_filled_level": {"over_the_film's_valence_edge_eV": 0.49, "share_on_the_guest": 0.27}, "lowest_empty_level": {"over_the_film's_valence_edge_eV": 1.56, "share_on_the_guest": 0.59}}}}, "+1": {"mean_from_its_crystal_eV": {"r²SCAN": 2.05, "r²SCAN+rVV10": 1.99, "PBEsol": 1.9}, "mean_from_the_free_atom_eV": {"r²SCAN": -5.06, "r²SCAN+rVV10": -5.59, "PBEsol": -6.48, "HSE06": -4.77, "DD-PBE0": -4.7}, "r²SCAN_lowest_sites": {"cell 1": {"from_its_crystal_eV": 1.93, "charge_correction_in_that_eV": 0.11, "film's_bonds_changed": {"broken": {"Si–H": 2}, "made": {"Si–N": 1}}, "guest's_Bader_charge_e": -0.47, "cell's_moment_μB": 0, "lowest_empty_level": {"over_the_film's_valence_edge_eV": 3.12, "share_on_the_guest": 0.27}, "atoms_within_3.6_Å_of_the_guest_xyz": "H -1.10 -0.68 -0.90; H -0.80 -0.70 1.19; H 0.77 0.68 -1.42; Si 1.21 -1.87 -0.30; N 1.76 1.07 1.09; Si 1.69 1.72 -0.54; H -2.09 0.84 -1.65; H 1.50 1.77 1.81; N 2.75 -1.43 0.43; H -2.95 -0.26 1.11; N -1.88 2.61 0.38; H 1.01 0.08 -3.17; Si 3.03 -0.06 1.46; N 0.87 3.20 -0.71; N 1.57 -2.34 -1.98; H -0.21 2.26 2.64; N 0.75 -3.35 0.58; H -1.77 -0.21 3.01"}, "cell 2": {"from_its_crystal_eV": 2.81, "charge_correction_in_that_eV": 0.24, "film's_bonds_changed": {"broken": {"Si–H": 1}}, "neighbours_Å": "H 1.55, N 2.09, Si 2.26, N 2.29, N 2.30, N 2.31", "guest's_Bader_charge_e": -0.14, "cell's_moment_μB": 0, "highest_filled_level": {"over_the_film's_valence_edge_eV": 0.02, "share_on_the_guest": 0.3}, "lowest_empty_level": {"over_the_film's_valence_edge_eV": 3.32, "share_on_the_guest": 0.43}, "atoms_within_3.6_Å_of_the_guest_xyz": "H -0.96 -0.65 1.03; N -0.35 1.84 0.92; Si 1.67 -0.73 1.34; N 0.35 -1.74 -1.45; N 1.72 1.15 -1.01; N -2.11 0.41 -0.83; H -1.07 2.26 0.31; Si 1.14 2.40 0.16; H -2.55 1.11 -0.24; Si -2.69 -1.18 -0.19; Si 2.03 -2.12 -1.03; N -1.69 -2.63 0.08; N 1.97 -2.34 0.66; Si 1.10 1.22 -2.71; Si -1.98 0.85 -2.52; N 3.15 0.33 1.11; N 1.20 -1.07 3.00; Si 0.06 -1.30 -3.17; N -0.53 1.79 -2.93; Si -1.12 2.16 2.49; Si 3.40 0.45 -0.66; Si -0.79 -3.21 -1.24; N -1.54 -0.66 -3.17; N -1.52 -1.84 2.69"}, "cell 3": {"from_its_crystal_eV": 2.12, "charge_correction_in_that_eV": 0.2, "film's_bonds_changed": {"broken": {"Si–H": 3}, "made": {"Si–H": 1}}, "neighbours_Å": "H 1.55, H 1.60, N 2.12, Si 2.13, N 2.27", "guest's_Bader_charge_e": -0.46, "cell's_moment_μB": 0, "lowest_empty_level": {"over_the_film's_valence_edge_eV": 3.01, "share_on_the_guest": 0.29}, "atoms_within_3.6_Å_of_the_guest_xyz": "H 1.22 0.51 0.82; H 0.83 -1.35 -0.21; N -1.34 1.54 0.58; Si 1.13 -0.16 -1.80; N -1.92 -0.32 -1.16; H -0.93 2.42 0.85; Si -1.95 1.59 -1.06; N -2.38 -0.69 1.61; Si -2.70 -1.36 0.08; Si -1.33 -1.31 -2.50; N 0.11 -0.56 -3.14; Si -2.64 0.96 1.68; H -0.08 2.84 -1.66; H 2.79 0.59 1.65; N -0.27 -0.25 3.30; N 3.17 -1.59 0.08; N -1.06 2.82 -1.90; N -2.04 -2.93 0.29"}, "cell 4": {"from_its_crystal_eV": 1.33, "charge_correction_in_that_eV": 0.21, "film's_bonds_changed": {"broken": {"Si–N": 3, "Si–H": 2}, "made": {"Si–N": 2, "Si–H": 1}}, "neighbours_Å": "H 1.59, N 2.06, N 2.21, N 2.34, Si 2.48", "guest's_Bader_charge_e": -0.13, "cell's_moment_μB": 0, "highest_filled_level": {"over_the_film's_valence_edge_eV": -0.23, "share_on_the_guest": 0.26}, "lowest_empty_level": {"over_the_film's_valence_edge_eV": 2.16, "share_on_the_guest": 0.42}, "atoms_within_3.6_Å_of_the_guest_xyz": "H -0.56 -0.46 -1.41; N 1.46 1.41 0.31; N 0.38 0.20 2.17; N -1.62 -1.37 0.97; Si -0.41 1.62 -1.82; Si 1.72 -1.02 -1.47; H -2.39 -1.30 0.30; Si 1.84 1.21 1.95; N 0.64 -2.56 1.41; Si 0.70 -1.45 2.69; Si -0.92 -2.97 0.86; Si 1.31 2.98 -0.14; N -0.19 3.11 -0.98; H -1.83 1.50 -2.26; N 3.18 -0.23 -1.05; Si -0.87 1.02 3.23; N 1.83 -2.79 -1.24"}}}, "+2": {"mean_from_its_crystal_eV": {"r²SCAN": 4.26, "r²SCAN+rVV10": 4.15, "PBEsol": 3.88}, "mean_from_the_free_atom_eV": {"r²SCAN": -2.84, "r²SCAN+rVV10": -3.43, "PBEsol": -4.5, "HSE06": -2.6, "DD-PBE0": -2.52}, "r²SCAN_lowest_sites": {"cell 1": {"from_its_crystal_eV": 4.5, "charge_correction_in_that_eV": 0.47, "film's_bonds_changed": {"broken": {"Si–H": 2}, "made": {"Si–N": 1}}, "guest's_Bader_charge_e": -0.46, "cell's_moment_μB": 1.0, "guest's_Hirshfeld_moment_μB": 0.01, "atoms_within_3.6_Å_of_the_guest_xyz": "H -1.10 -0.69 -0.89; H -0.79 -0.71 1.19; H 0.76 0.69 -1.43; Si 1.21 -1.86 -0.30; N 1.76 1.07 1.08; Si 1.68 1.71 -0.55; H -2.07 0.85 -1.67; H 1.51 1.77 1.80; N 2.76 -1.44 0.43; H -2.95 -0.26 1.08; N -1.87 2.60 0.37; H 1.02 0.08 -3.17; Si 3.03 -0.06 1.46; N 0.87 3.20 -0.72; N 1.57 -2.34 -1.98; H -1.80 -0.27 2.93; H -0.20 2.24 2.64; N 0.75 -3.35 0.59"}, "cell 2": {"from_its_crystal_eV": 4.9, "charge_correction_in_that_eV": 0.94, "film's_bonds_changed": {"broken": {"Si–H": 1}}, "neighbours_Å": "H 1.57, N 2.10, N 2.17, N 2.21, N 2.24, Si 2.35", "guest's_Bader_charge_e": 0.18, "cell's_moment_μB": 1.0, "guest's_Hirshfeld_moment_μB": 0.46, "highest_filled_level": {"over_the_film's_valence_edge_eV": -0.5, "share_on_the_guest": 0.29}, "lowest_empty_level": {"over_the_film's_valence_edge_eV": 0.31, "share_on_the_guest": 0.39}}, "cell 3": {"from_its_crystal_eV": 3.93, "charge_correction_in_that_eV": 0.92, "film's_bonds_changed": {"broken": {"Si–H": 1}, "made": {"N–H": 1}}, "neighbours_Å": "H 1.76, N 2.13, N 2.16, N 2.27, Si 2.28", "guest's_Bader_charge_e": -0.29, "cell's_moment_μB": 1.0, "guest's_Hirshfeld_moment_μB": 0.62, "highest_filled_level": {"over_the_film's_valence_edge_eV": 0.27, "share_on_the_guest": 0.45}, "lowest_empty_level": {"over_the_film's_valence_edge_eV": 1.76, "share_on_the_guest": 0.51}, "atoms_within_3.6_Å_of_the_guest_xyz": "H 0.49 -1.58 -0.60; N -2.04 -0.52 -0.29; N 1.84 1.12 0.16; N -0.26 0.66 -2.15; Si 0.30 -0.69 2.15; Si -1.12 -1.84 -1.02; H 1.63 1.65 1.02; H 2.05 -1.15 -1.12; H -2.53 -0.82 0.55; H 0.57 0.46 -2.71; Si 2.94 -0.13 0.78; N -1.84 2.30 -0.81; N -1.25 2.03 1.90; N 2.10 -0.82 2.11; Si -0.62 2.31 -2.05; Si -2.88 0.91 -0.99; H 0.80 -3.08 0.73; H -2.07 1.45 2.07; N 3.04 -0.92 -0.93; N -1.22 -1.65 -2.71; Si 2.19 2.49 -1.03; N -0.65 -2.07 2.79; Si -1.45 3.18 0.68; Si -1.54 -0.06 -3.22; N 0.04 0.38 3.56"}, "cell 4": {"from_its_crystal_eV": 3.73, "charge_correction_in_that_eV": 0.88, "film's_bonds_changed": {"broken": {"Si–N": 3, "Si–H": 2}, "made": {"Si–N": 2, "Si–H": 1}}, "neighbours_Å": "H 1.59, N 1.98, N 2.20, N 2.33, N 2.45", "guest's_Bader_charge_e": 0.29, "cell's_moment_μB": 1.0, "guest's_Hirshfeld_moment_μB": 0.48, "lowest_empty_level": {"over_the_film's_valence_edge_eV": -0.16, "share_on_the_guest": 0.42}, "atoms_within_3.6_Å_of_the_guest_xyz": "H -0.41 -0.49 -1.46; N 1.28 1.49 0.23; N 0.25 0.39 2.15; N -1.81 -1.22 0.83; N 0.47 -2.12 1.13; Si 1.73 -0.99 -1.68; Si -0.51 1.69 -1.93; H -2.58 -1.12 0.17; Si 1.73 1.34 1.89; Si 0.57 -1.25 2.62; H 1.35 -2.54 0.87; Si -1.06 -2.81 0.70; Si 1.20 3.07 -0.28; N 3.09 -0.11 -1.18; H -1.91 1.44 -2.34; N -0.30 3.18 -1.10; N 1.78 -2.73 -1.38; Si -1.02 1.17 3.20; N -1.24 -3.22 -0.99"}}}, "+3": {"mean_from_its_crystal_eV": {"r²SCAN": 6.51, "r²SCAN+rVV10": 6.33, "PBEsol": 5.84}, "mean_from_the_free_atom_eV": {"r²SCAN": -0.6, "r²SCAN+rVV10": -1.24, "PBEsol": -2.53, "HSE06": -0.68, "DD-PBE0": -0.63}, "r²SCAN_lowest_sites": {"cell 1": {"from_its_crystal_eV": 7.51, "charge_correction_in_that_eV": 1.84, "film's_bonds_changed": {"broken": {"Si–H": 3}, "made": {"Si–N": 1}}, "neighbours_Å": "H 1.55, H 1.64, H 1.68, N 2.17, Si 2.35, Si 2.54", "guest's_Bader_charge_e": -0.29, "cell's_moment_μB": 0, "lowest_empty_level": {"over_the_film's_valence_edge_eV": 0.01, "share_on_the_guest": 0.37}}, "cell 2": {"from_its_crystal_eV": 7.45, "charge_correction_in_that_eV": 2.12, "film's_bonds_changed": {"broken": {"Si–H": 1}}, "neighbours_Å": "H 1.56, N 2.06, N 2.09, N 2.10, N 2.23", "guest's_Bader_charge_e": 0.52, "cell's_moment_μB": 0, "lowest_empty_level": {"over_the_film's_valence_edge_eV": -0.21, "share_on_the_guest": 0.35}, "atoms_within_3.6_Å_of_the_guest_xyz": "H -0.49 -0.85 1.22; N 1.72 0.95 -0.63; N -2.04 0.12 -0.43; N -0.32 1.76 1.09; N 0.37 -1.79 -1.28; Si 1.73 -0.84 1.61; H -1.01 2.29 0.52; H -2.47 0.83 0.18; Si 1.21 2.39 0.45; Si 1.12 1.09 -2.46; N -0.53 1.62 -2.49; Si -1.99 0.68 -2.20; Si 2.04 -2.21 -0.84; Si -2.81 -1.43 0.07; N 1.90 -2.40 0.86; N -1.64 -2.71 0.32; Si 0.04 -1.39 -3.00; N -1.56 -0.78 -2.91; N 3.13 0.24 1.39; Si 3.48 0.31 -0.38; Si -0.76 -3.30 -1.02; Si -1.11 2.07 2.69"}, "cell 3": {"from_its_crystal_eV": 5.02, "charge_correction_in_that_eV": 2.1, "film's_bonds_changed": {"broken": {"Si–H": 1}, "made": {"N–H": 1}}, "neighbours_Å": "H 1.63, N 2.10, N 2.17, Si 2.27, N 2.30, N 2.35", "guest's_Bader_charge_e": -0.06, "cell's_moment_μB": 0, "lowest_empty_level": {"over_the_film's_valence_edge_eV": 1.31, "share_on_the_guest": 0.4}, "atoms_within_3.6_Å_of_the_guest_xyz": "H 0.59 -1.34 -0.71; N -1.99 -0.53 -0.41; N 1.92 1.00 0.02; Si 0.45 -0.86 2.05; N -0.79 1.64 1.41; N -0.23 0.61 -2.25; Si -1.10 -1.86 -1.16; H 1.81 1.58 0.87; H -1.67 1.17 1.65; H -2.54 -0.86 0.39; H 0.63 0.36 -2.73; H 2.17 -1.27 -1.34; N 2.22 -0.96 1.92; N -1.80 2.32 -1.02; Si 3.05 -0.24 0.61; Si -2.82 0.90 -1.19; Si -0.54 2.27 -2.24; Si -1.26 3.06 0.49; N 0.19 0.25 3.40; H 0.91 -3.26 0.49; N 3.14 -1.03 -1.11; N -0.50 -2.20 2.66; N -1.07 -1.71 -2.85; Si 2.29 2.38 -1.21; Si 0.05 1.93 2.96"}, "cell 4": {"from_its_crystal_eV": 6.04, "charge_correction_in_that_eV": 1.88, "film's_bonds_changed": {"broken": {"Si–N": 3, "Si–H": 2}, "made": {"Si–N": 3, "Si–H": 1}}, "neighbours_Å": "H 1.62, N 1.94, N 2.10, N 2.11, N 2.18", "guest's_Bader_charge_e": 0.76, "cell's_moment_μB": 0, "lowest_empty_level": {"over_the_film's_valence_edge_eV": 0.08, "share_on_the_guest": 0.47}, "atoms_within_3.6_Å_of_the_guest_xyz": "H -0.30 -0.33 -1.55; N 1.06 1.62 -0.02; N 0.40 -1.90 0.82; N 0.21 0.57 2.02; N -1.83 -1.05 0.55; Si 1.51 -0.68 -2.00; H 1.33 -2.20 0.52; H -2.54 -0.86 -0.16; Si 0.54 -1.08 2.40; Si 1.64 1.53 1.60; Si -1.12 -2.66 0.35; N 2.94 0.12 -1.56; Si 1.16 3.16 -0.65; Si -1.12 1.35 2.98; N 1.65 -2.46 -1.79; Si 3.56 -0.18 -0.02; N 3.06 -1.74 0.59; N -1.31 -3.06 -1.34"}}}}, "doubts": ["Some of these results are doubtful; see the notes after them."], "notes_on_the_results": {"doubts": ["No lower charge than the stablest was tried.", "At charge −1, the cells' sites rank quite differently in PBEsol than in r²SCAN, so the mean there is probably too high, and its levels unsure.", "At charge 0, the cells' sites rank quite differently in PBEsol than in r²SCAN, so the mean there is probably too high, and its levels unsure.", "At charge +1 in cell 2, the film ends 0.31 eV lower in r²SCAN once the guest is taken out again, and that gain isn't counted.", "At charge +2 in cell 1, in r²SCAN, r²SCAN+rVV10, PBEsol, HSE06 and DD-PBE0, a hole lies in the film, or in a new bond between its anions.", "At charge +2 in cell 2, the film ends 0.31 eV lower in r²SCAN once the guest is taken out again, and that gain isn't counted.", "At charge +2, the cells' sites rank quite differently in HSE06 and DD-PBE0 than in r²SCAN, so the mean there is probably too high, and its levels unsure.", "At charge +3 in cell 2, the film ends 0.31 eV lower in r²SCAN once the guest is taken out again, and that gain isn't counted."]}, "run_times": ["the guest's starting places, by geometry alone, 4 runs: 15 to 19 s each on 4 vCPUs (AMD EPYC).", "relaxations with a learned potential, and not DFT, 40 runs (133 atoms): 4 to 36 s each on one shared H100.", "relaxations at each charge, in r²SCAN at the searches' cutoff, in our DFT code, 4 runs (133 atoms): 175 to 237 s each on one H200.", "relaxations at each charge, in r²SCAN at the searches' cutoff, in our DFT code, 9 runs (133 atoms): 100 to 2,222 s each on 4 vCPUs (AMD EPYC, Intel Xeon).", "single points in r²SCAN, then r²SCAN+rVV10, then PBEsol, with the search for lower states, in our DFT code, 24 runs (132 to 133 atoms): 40 to 354 s each on 8 vCPUs (AMD EPYC, AMD EPYC 9755, Intel Xeon, Intel Xeon Platinum 8488C).", "single points in HSE06, then DD-PBE0, with the search for lower states, in our DFT code, 15 runs (132 to 133 atoms): 13 to 32 s each on one H200.", "relaxations of the film with the guest taken out, in r²SCAN at the searches' cutoff, in our DFT code, 5 runs (132 atoms): 322 to 924 s each on 4 vCPUs (AMD EPYC, AMD EPYC 9755, Intel Xeon).", "single points in r²SCAN, with the search for lower states, in our DFT code, 5 runs (132 atoms): 111 to 329 s each on 8 vCPUs (AMD EPYC, AMD EPYC 9755).", "single points in HSE06, then DD-PBE0, with the search for lower states, in our DFT code, 5 runs (133 atoms): 314 to 2,958 s each on 16 vCPUs (AMD EPYC, Intel Xeon).", "single points in HSE06, then DD-PBE0, with the search for lower states, in our DFT code, 4 runs (133 atoms): 26 to 30 s each on one H100.", "the free atom in r²SCAN, in our DFT code (1 atoms): 272 s on 8 vCPUs (AMD EPYC).", "the free atom in r²SCAN+rVV10, in our DFT code (1 atoms): 353 s on 8 vCPUs (AMD EPYC).", "the free atom in PBEsol, in our DFT code (1 atoms): 389 s on 8 vCPUs (AMD EPYC).", "the free atom in HSE06, in our DFT code (1 atoms): 138 s on 8 vCPUs (AMD EPYC).", "the free atom in DD-PBE0, in our DFT code (1 atoms): 93 s on 8 vCPUs (AMD EPYC).", "the guest's own crystal, relaxed in r²SCAN, in our DFT code (1 atoms): 13 s on 8 vCPUs (AMD EPYC).", "the guest's own crystal, relaxed in r²SCAN+rVV10, in our DFT code (1 atoms): 15 s on 8 vCPUs (AMD EPYC).", "the guest's own crystal, relaxed in PBEsol, in our DFT code (1 atoms): 10 s on 8 vCPUs (AMD EPYC)."]}